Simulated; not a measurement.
{"formula": "Dy4NiGa12", "space_group": "Im-3m", "property": "relaxed structure and formation energy", "method": {"name": "r²SCAN", "program": "our DFT code", "known_error": "On compounds of trivalent lanthanides with 4f in the core in our tests, it missed measured volumes by 1.5% and five formation enthalpies by 0.1 eV per atom on average. Its competing phases and elements may have used any of our builds. Put on one zero, their energies agreed within 0.13 meV per atom in nine of ten, but about one magnetic run in fifty ended in another state."}, "notes": ["A learned potential took the relaxation's first steps, and DFT finished it. No distortion of lower symmetry was looked for, except any that an order of spins or orbitals brings, so the crystal may be unstable against one.", "The hull is built from a list of measured and predicted phases of these elements, in the same method. Most of those were relaxed by a learned potential and then loosely by DFT, which in a few left the potential's cell as it was.", "The states at the Fermi level are averaged over about 0.1 eV.", "A label such as Ga1 counts that element's sites, in the structure's order.", "Our list of phases has no other structure of this formula, so none was compared.", "Dy is calculated as trivalent, with its 4f electrons held in the core, so their moment and levels are left out. Its PAW file is pslibrary's, regenerated with an added f projector that was set by agreement with VASP.", "Holding 4f in the core leaves false steps in formation energy from one lanthanide to the next. The energy above the hull mostly cancels these steps. A frozen 4f shell overstates the lanthanides' contraction."], "values": {"formation_energy_eV_per_atom": -0.61, "energy_above_hull_meV_per_atom": 14, "band_gap_eV": 0.0, "states_at_fermi_level_per_eV_per_atom": 0.17, "unenhanced_sommerfeld_coefficient_mJ_per_K2_per_mol_of_atoms": 0.4, "density_g_per_cm3": 8.36, "volume_Å3_per_atom": 18.06, "magnetic_order_without_4f_moments": "none", "dimensions_of_bonding": 3, "is_polar": false, "nearest_neighbours_Å": {"Ni–Ga": 2.45, "Ga–Ga": 2.79, "Dy–Ga": 3.0}, "neighbours": {"Dy": "12 Ga (6 at 3.00 and 6 at 3.02 Å) [cuboctahedron]", "Ni": "6 Ga at 2.45 Å [octahedron]", "Ga1": "8 Ga (4 at 2.79 and 4 at 3.00 Å) and 4 Dy at 3.00 Å [cuboctahedron]", "Ga2": "1 Ni at 2.45 Å, 4 Ga at 2.79 Å and 4 Dy at 3.02 Å"}, "shortest_distances_of_other_pairs_Å": {"Dy–Ni": 3.68}, "lowest_mixture_of_other_formulas": [{"formula": "Dy3NiGa10", "space_group": "Pmmm", "share_of_atoms": 0.824, "formation_energy_eV_per_atom": -0.592, "structure_is_by_analogy": true}, {"formula": "DyGa2", "space_group": "P6/mmm", "share_of_atoms": 0.176, "formation_energy_eV_per_atom": -0.769, "structure_is_from": "the Materials Project"}], "energy_above_that_mixture_meV_per_atom": 14}, "structure": {"cell": {"a": 8.499}, "sites": [["Dy", "8c", 0.25, 0.25, 0.25], ["Ni", "2a", 0, 0, 0], ["Ga", "12d", 0.25, 0, 0.5], ["Ga", "12e", 0.2879, 0, 0]], "relaxed_in": "r²SCAN", "before_relaxation": {"source": "a calculated one from the Materials Project", "space_group": "Im-3m", "cell": {"a": 8.497}, "sites": [["Dy", "8c", 0.25, 0.25, 0.25], ["Ni", "2a", 0, 0, 0], ["Ga", "12d", 0.25, 0, 0.5], ["Ga", "12e", 0.2875, 0, 0]]}}, "notes_on_the_results": {"notes": ["The formation energy is relative to hcp Dy (taken without spin, though weak 5d moments would lower that metal by about 20 meV per atom in r²SCAN with 4f frozen), ferromagnetic fcc Ni and α-Ga.", "The relaxed crystal is itself among the listed phases, one from the Materials Project, and the Materials Project or the COD lists a sample in its space group.", "No moments survive from a start with parallel spins."]}, "run_times": {"relaxation_and_ground_state": ["The learned potential PET-OMat, first guess at the structure, which DFT may not use (17 atoms): 10 s on 4 vCPUs (AMD EPYC).", "Our DFT code, r²SCAN single point, 4 runs (17 atoms): from 8 s (5×5×5 k-mesh, light settings) to 17 s (7×7×7 k-mesh) on 4 vCPUs (AMD EPYC), summing to 51 s.", "Our DFT code, r²SCAN relaxation (17 atoms, 5×5×5 k-mesh, 5 steps): 10 s on 16 vCPUs (AMD EPYC).", "Our DFT code, r²SCAN single point with band energies (17 atoms, 6×6×6 k-mesh, bands at 47 k-points): 11 s on 16 vCPUs (AMD EPYC).", "Together these used 9.7 vCPU-minutes."]}}